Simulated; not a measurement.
{"film": "amorphous In–Ga oxide (In:Ga = 1:1)", "defect": "an oxygen vacancy", "method": "Plane-wave PAW DFT in VASP 6.6.1, with the potentials In_d, Ga_d_GW, Zn, O and H, at 450 eV, in a periodic amorphous cell of about 72 metal atoms, made self-consistent at the one k-point (¼, ¼, ¼). Each run begins with a rough one in PBEsol, which in a charged cell gives a BRMIX warning, as it starts from neutral atoms. Every run is a single point at a structure that r²SCAN relaxed in our DFT code, in a cell that a learned potential had quenched. A defect's structure is a minimum from a search about one site. It needn't be the lowest there, nor its charge the stable one. The cell has one defect for about 100 O, and a uniform background cancels any charge. Its O are matched to the perfect film's by the least movement, which also names any vacant site, and a distance from the defect is from the nearest of that site and its H. The O K edge is the absorption of X-rays by one O's 1s electron, in the dipole approximation, as the mean of three polarisations. The cell is made self-consistent, without spin, with a whole 1s electron or half of one taken from that O and from the cell, in the meta-GGA r²SCAN or LAK. With that density held, the empty levels are found at four special k-points. A line's energy is its level, plus the cost in total energy of the whole hole in the same functional, plus one constant for each method, which puts crystalline ZnO's highest peak at 537.6 eV, the median of seven published spectra, which span 1.1 eV. Lines are Gaussians, 1 eV wide at half height, and there are no vibrations or excitations of a second electron. Everything is for 528 to 548 eV. The edge is where the cross-section first reaches 0.25 Mb, the mean energy is weighted by it, and a peak is a maximum that stands out by 3% of the highest. An initial-state shift is the depth of r²SCAN's 1s level with no hole, less the mean in the perfect cell. For that, the levels of the half of the atoms that lie furthest from the defect are aligned with the perfect cell's. The O is the hydroxyl's, or at a vacancy the one within 4 Å whose level the vacancy changes most, up or down. It's compared with the O at the same site of the perfect film. A film's spectrum would be the mean over all its O. In, Ga and Zn count as bonded to O within 2.65, 2.35 and 2.5 Å, and to H within 2.45, 2.2 and 2.25, and H to O within 1.3.", "film's_making": "The film is modelled by 8 cubic, periodic and stoichiometric cells of 180 atoms, with no surface and no hydrogen of their own. A learned potential cooled each from a melt, at 10 K/ps from 1,900 to 700 K, at no pressure. r²SCAN relaxed the cells to zero pressure, though a cube keeps a shear stress of about 1 GPa, and aged them: it put a vacancy (neutral, and +2) or a proton at each O, or a hydride beside each metal atom, relaxed, undid that and relaxed again, and kept any form that was over 0.04 eV lower with no O–O or metal–metal bond. A wider search can still find lower ones. A sputtered or ALD film isn't made so, and its structure may differ.", "known_errors": "At three sites in r²SCAN with a whole hole, a 3×3×3 mesh in place of the four k-points changed the cross-section by 1% on average, and moved the edge and peaks by at most 0.1 eV, though a faint peak can come or go. No larger cell was tried, and no second code has repeated a spectrum.", "lab_check": "Six measured peaks of crystalline β-Ga₂O₃, In₂O₃ and Mg(OH)₂ were compared with our nearest ones. On the scale that we had fixed beforehand, from the highest peaks of ZnO and MgO, r²SCAN's with a whole hole were 1.0 eV off on average, or 30% of the peaks' spacing, which misses our bar of 15%. That matched different peaks of MgO, so after seeing the spectra we set the scale here on ZnO alone. On it the miss is 0.5 eV (15%) with a whole hole in either functional, which is no fresh test. Half a hole does as well on the oxides, but gives no separate first peak in the hydroxide. The heights weren't checked, and we found no measured spectrum of a film like these or of a defect.", "series": "O K edges: oxygen vacancies in amorphous In–Ga oxide (In:Ga = 1:1)", "cell": {"name": "cell 3, site 88", "atoms_with_no_defect": "In36 Ga36 O108", "side_Å": 13.2, "film's_density_g/cm³": 6.02}, "charge": "0", "metals_about_the_vacant_site_in_the_perfect_film": "In4", "atoms_within_4_Å_of_the_defect_or_described_below,_by_their_numbers_in_this_cell,_xyz_in_Å": "the vacant site: 0.00 0.00 0.00; In 8: 0.37 1.68 -0.29; In 2: 0.89 -0.29 1.83; O 137: -2.05 1.06 -0.72; In 30: -2.30 -0.93 -0.04; In 14: 0.49 -1.27 -2.16; O 73: 2.12 -0.04 -1.57; O 93: -1.27 -2.03 -1.59; O 163: -0.40 1.27 2.76; O 75: -0.46 0.47 -3.01; O 127: 2.74 -1.20 1.11; O 162: 2.55 2.23 0.50; O 72: 0.25 3.00 -1.82; O 175: -2.13 -2.48 1.31; O 149: -0.08 3.45 0.87; O 89: 1.81 -2.79 -1.33; O 172: -3.33 0.29 1.51; O 178: -0.45 -1.28 3.44; Ga 57: 3.38 -1.40 -0.87; O 106: 1.04 -3.33 1.54; In 5: -2.52 1.11 -2.75; In 34: -2.08 0.23 3.30", "about_this_form": ["In r²SCAN this form's highest filled level lies 0.3 to 0.7 eV under the conduction edge. ", "The film doesn't go back once this defect is undone, so its changes include a lasting rearrangement."], "O": "atom 178", "is": "the most changed O within 4 Å", "neighbours_(and_how_many_O_each_metal_has)": "In at 2.16 Å (6 O), In at 2.16 Å (6 O), In at 2.22 Å (5 O), In at 2.32 Å (4 O)", "from_the_defect_Å": 3.7, "in_the_perfect_film": "In at 2.09 Å (6 O), In at 2.10 Å (6 O), In at 2.13 Å (5 O)", "moved_from_there_Å": 0.28, "initial-state_shift_in_r²SCAN_eV": 0.16, "of_which_the_change_from_the_perfect_film_eV": 0.41, "absorption_in_the_perfect_film": {"cross-section_in_Mb_at_every_0.5_eV_from_528_eV": {"r²SCAN, whole hole": "0.00 0.00 0.00 0.00 0.01 0.04 0.12 0.30 0.58 0.96 1.19 0.99 0.68 0.52 0.46 0.56 0.77 0.86 0.73 0.61 0.50 0.46 0.48 0.50 0.49 0.48 0.45 0.43 0.41 0.40 0.41 0.39 0.40 0.38 0.36 0.37 0.39 0.39 0.38 0.39 0.40", "r²SCAN, half a hole": "0.00 0.00 0.00 0.01 0.03 0.09 0.19 0.31 0.51 0.89 1.24 1.16 0.84 0.59 0.55 0.70 0.93 0.99 0.89 0.74 0.62 0.59 0.61 0.61 0.60 0.59 0.58 0.54 0.49 0.49 0.47 0.46 0.45 0.43 0.43 0.43 0.43 0.41 0.41 0.42 0.44", "LAK, whole hole": "0.00 0.00 0.00 0.00 0.01 0.04 0.13 0.31 0.57 0.95 1.19 1.00 0.69 0.50 0.45 0.57 0.76 0.80 0.67 0.56 0.46 0.43 0.46 0.48 0.47 0.46 0.44 0.42 0.40 0.40 0.41 0.40 0.40 0.38 0.35 0.36 0.37 0.38 0.38 0.38 0.40"}, "peaks_in_eV_(and_Mb)": {"r²SCAN, whole hole": "533.0 (1.19), 536.4 (0.86), 539.5 (0.50)", "r²SCAN, half a hole": "533.1 (1.27), 536.3 (1.00)", "LAK, whole hole": "533.0 (1.19), 536.3 (0.81), 539.5 (0.48)"}, "edge_eV": {"r²SCAN, whole hole": 531.38, "r²SCAN, half a hole": 531.28, "LAK, whole hole": 531.36}, "mean_energy_eV": {"r²SCAN, whole hole": 538.35, "r²SCAN, half a hole": 538.42, "LAK, whole hole": 538.34}}, "absorption_with_the_defect": {"cross-section_in_Mb_at_every_0.5_eV_from_528_eV": {"r²SCAN, whole hole": "0.00 0.00 0.00 0.00 0.00 0.02 0.09 0.27 0.63 0.90 1.05 1.06 0.76 0.49 0.51 0.75 0.88 0.82 0.65 0.54 0.51 0.51 0.51 0.50 0.46 0.48 0.51 0.47 0.44 0.42 0.42 0.42 0.41 0.36 0.31 0.32 0.36 0.39 0.39 0.41 0.43", "r²SCAN, half a hole": "0.00 0.00 0.00 0.00 0.02 0.07 0.17 0.42 0.69 0.86 1.05 1.11 0.84 0.61 0.71 0.92 1.03 0.95 0.75 0.68 0.67 0.67 0.65 0.58 0.56 0.60 0.61 0.59 0.55 0.51 0.50 0.51 0.46 0.39 0.36 0.39 0.41 0.42 0.45 0.48 0.48", "LAK, whole hole": "0.00 0.00 0.00 0.00 0.01 0.03 0.10 0.30 0.65 0.88 1.03 1.03 0.75 0.49 0.52 0.75 0.84 0.75 0.61 0.50 0.48 0.48 0.49 0.48 0.45 0.46 0.49 0.47 0.44 0.42 0.42 0.42 0.41 0.35 0.31 0.31 0.35 0.38 0.39 0.41 0.43"}, "peaks_in_eV_(and_Mb)": {"r²SCAN, whole hole": "533.3 (1.10), 536.0 (0.89), 540.9 (0.51)", "r²SCAN, half a hole": "533.3 (1.13), 536.0 (1.03), 540.8 (0.61)", "LAK, whole hole": "533.3 (1.07), 535.9 (0.84), 541.0 (0.49)"}, "edge_eV": {"r²SCAN, whole hole": 531.46, "r²SCAN, half a hole": 531.19, "LAK, whole hole": 531.42}, "mean_energy_eV": {"r²SCAN, whole hole": 538.37, "r²SCAN, half a hole": 538.4, "LAK, whole hole": 538.37}}, "change_from_the_perfect_film_eV": {"edge": {"r²SCAN, whole hole": 0.08, "r²SCAN, half a hole": -0.09, "LAK, whole hole": 0.06}, "mean energy": {"r²SCAN, whole hole": 0.02, "r²SCAN, half a hole": -0.02, "LAK, whole hole": 0.03}}, "run_times": ["r²SCAN ground state, with core levels and field gradients, in VASP, 2 runs (179 to 180 atoms): 501 to 591 s each on 16 vCPUs (Intel Xeon).", "r²SCAN single point with a core hole, and its absorption at that density, in VASP, 2 runs (179 to 180 atoms): 2,272 to 2,503 s each on 16 vCPUs (AMD EPYC, Intel Xeon).", "r²SCAN single point with half a core hole, and its absorption at that density, in VASP, 2 runs (179 to 180 atoms): 2,227 to 2,356 s each on 16 vCPUs (AMD EPYC, Intel Xeon).", "LAK single point with a core hole, and its absorption at that density, in VASP, 2 runs (179 to 180 atoms): 2,736 to 3,049 s each on 16 vCPUs (AMD EPYC, Intel Xeon).", "LAK ground state, with core levels and field gradients, in VASP, 2 runs (179 to 180 atoms): 693 to 1,110 s each on 16 vCPUs (AMD EPYC, Intel Xeon)."]}